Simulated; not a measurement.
{"formula": "Sr3Cu2Sc2O5S2", "space_group": "I4/mmm", "property": "the gap and the moments in a hybrid functional", "method": {"name": "a hybrid functional, starting from the crystal as relaxed in r²SCAN", "program": "dft", "settings": {"hybrid": "PBE0"}, "run_in": "PBE0", "as_run": ["The DFT code calculated the crystal as relaxed in r²SCAN, with no atom moved, in PBE0, which has 25% exact exchange at every range, with the rest of exchange and correlation from PBE."], "in_general": "Bands and any moments are made self-consistent in the hybrid from the ground state's magnetic order, with atoms held and without spin–orbit coupling. The less a crystal screens, the more exact exchange it needs. In our tests against 125 nonmagnetic solids' measured gaps, HSE06 was mostly nearer where PBE0 gave under 5 eV, which averaged 0.5 too wide. PBE0 was nearer above. Beyond 6.5 eV both fell short. The DFT code gives the levels and the moments, and our own scripts find the band edges among them."}, "notes": ["The DFT code calculated the crystal as relaxed in r²SCAN, with no atom moved, in PBE0, which has 25% exact exchange at every range, with the rest of exchange and correlation from PBE."], "structure": {"cell": {"a": 4.068, "c": 25.936}, "sites": [["Sr", "2a", 0, 0, 0], ["Sr", "4e", 0, 0, 0.1445], ["Cu", "4d", 0, 0.5, 0.25], ["Sc", "4e", 0, 0, 0.4237], ["O", "2b", 0, 0, 0.5], ["O", "8g", 0, 0.5, 0.0864], ["S", "4e", 0, 0, 0.3009]], "relaxed_in": "r²SCAN", "starting_structure": "a measured one from the Crystallography Open Database"}, "values": {"band_gap_by_PBE0_in_eV": 3.8}, "notes_on_the_results": {"notes": ["Band gap (PBE0): 3.80 eV, direct, at Γ. r²SCAN's own gap is 2.26 eV, and direct."]}, "run_times": {"this_calculation": ["PBE0 single point with band energies (14 atoms, 49 k-points, bands at 1 k-point): 29 s on 16 vCPUs (Intel Xeon)."]}}